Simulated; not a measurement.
{"formula": "Rh2SiAs", "space_group": "Pmc2_1", "property": "electric field gradients and quadrupole couplings", "method": {"name": "r²SCAN", "program": "dft", "known_error": "In our tests on 74 crystals, 83 quadrupole couplings of various elements lay typically 10% from the measured ones, and within 25% four times in five, though small ones can be far off."}, "notes": ["The gradients are for atoms at rest. Vzz is the tensor's principal value of largest size. A coupling is the size of eQVzz/h, for the isotope's tabulated quadrupole moment Q (Stone, IAEA, INDC(NDS)-0833, 2021). A site's number counts its element's sites in the structure's order."], "caution": "Some of these results are doubtful; see the notes after them.", "structure": {"cell": {"a": 3.516, "b": 6.103, "c": 5.488}, "sites": [["Rh", "2a", 0, 0.0546, 0], ["Rh", "2b", 0.5, 0.4552, 0.0038], ["Si", "2a", 0, 0.3335, 0.6966], ["As", "2b", 0.5, 0.1725, 0.3187]], "relaxed_in": "r²SCAN", "starting_structure": "a calculated one from the Open Quantum Materials Database"}, "values": {"sites": {"Rh1": {"Vzz_1e21_V_per_m2": -5.32, "asymmetry": 0.87}, "Rh2": {"Vzz_1e21_V_per_m2": -2.77, "asymmetry": 0.15}, "Si": {"Vzz_1e21_V_per_m2": -3.7, "asymmetry": 0.94}, "As": {"Vzz_1e21_V_per_m2": -8.08, "asymmetry": 0.84, "Vzz_axis": "at 14° to its shortest bond (to Rh)", "isotope": "75As", "quadrupole_coupling_size_MHz": 60.8, "highest_NQR_line_MHz": 33.7}}}, "ground_state": {"method": "r²SCAN", "program": "dft", "energy_above_hull_meV_per_atom": 44, "magnetic_order": "none"}, "notes_on_the_results": {"notes": ["By Löwdin's projections, As's p orbital along the axis of Vzz holds 1.19 electrons, and the two across it 1.10 each on average. These counts move charge from anions to cations, so they compare only between sites with like neighbours, and to about 0.03 electron. In our tests an imbalance of under 0.2 electron followed the gradient poorly.", "At Rh1, Rh2 and Si, a coarser mesh of k-points may change the gradient by up to a quarter, or by 0.04 × 10²¹ V/m² where it is small.", "Where the asymmetry is near 1, Vzz's sign and axis say little."]}, "run_times": {"this_property": ["r²SCAN single point with electric field gradients, 2 runs (8 atoms): 20 s (3,300 k-points) and 25 s (1,584 k-points) on 16 vCPUs.", "r²SCAN single point (8 atoms, 756 k-points): 94 s on 4 vCPUs (Intel Xeon).", "Together these used 18 vCPU-minutes."]}}